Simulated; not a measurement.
{"formula": "RbSrCrF6", "space_group": "Imma", "property": "magnetic ground state among collinear orders", "method": {"name": "r²SCAN+U (U = 1 eV on Cr)", "program": "dft", "known_error": "On oxides and halides with a U in our tests, it told rightly whether a magnet has a net moment or is an antiferromagnet in 158 of 184, missed measured ordered moments by 0.3 μB on average, and gave an order to 10 of 11 that really have none. Its competing phases and elements may have used any of our builds. Put on one zero, their energies agreed within 0.13 meV per atom in nine of ten, but about one magnetic run in fifty ended in another state."}, "notes": ["The moments are spins alone, and a site's is that within a sphere whose radius is about 0.4 of its atom's shortest bond.", "In our tests on five chlorides and bromides, the gap in r²SCAN with a U was up to 1.5 eV too narrow. We have tested no fluoride, whose gap may be several eV too narrow."], "caution": "Some of these results are doubtful; see the notes after them.", "structure": {"cell": {"a": 7.373, "b": 7.967, "c": 10.11}, "sites": [["Rb", "4e", 0, 0.25, 0.5949], ["Sr", "4a", 0, 0, 0], ["Cr", "4c", 0.25, 0.25, 0.25], ["F", "4e", 0, 0.25, 0.1876], ["F", "4e", 0, 0.25, 0.8756], ["F", "16j", 0.2136, 0.0821, 0.3798]], "relaxed_in": "r²SCAN+U (U = 1 eV on Cr)", "starting_structure": "a calculated one from the Alexandria database"}, "values": {"magnetic_order": "ferromagnetic", "kind_of_order_is_decided_in_this_method": false, "net_moment_μB_per_formula_unit": 3.0, "magnetisation_T": 0.24, "site_moments_μB": {"Cr": 2.39}, "list_of_orders": [{"order": "spins opposed in none of the Cr–Cr pairs at 3.69 Å and all at 6.44 Å", "energy_meV_per_magnetic_atom": -0.1}, {"order": "spins opposed in none of the Cr–Cr pairs at 3.69 Å and half at 6.44 Å", "energy_meV_per_magnetic_atom": 0.0}, {"order": "parallel spins", "energy_meV_per_magnetic_atom": 0}, {"order": "spins opposed in half of the Cr–Cr pairs at 3.69 Å and half at 6.44 Å", "energy_meV_per_magnetic_atom": 0.6}, {"order": "spins opposed in all of the Cr–Cr pairs at 3.69 Å and all at 6.44 Å", "energy_meV_per_magnetic_atom": 1.1}]}, "ground_state": {"method": "r²SCAN+U", "program": "dft", "energy_above_hull_meV_per_atom": 26}, "notes_on_the_results": {"notes": ["By their coarse meshes of k-points, the list's energies can be several meV off.", "The magnetic order is undecided, since the lowest states are too close to rank with confidence. One of them has opposed spins and no net moment, and the values are for another. The pairs that F bridges at over 140° are Cr–F–Cr at 3.69 Å (142°).", "No state is clearly lower than this one, of those found from nine collinear starts. The list's distances and energies, per Cr, are from rougher runs with fewer k-points, on the structure relaxed from parallel spins. With the full k-points, and relaxed only where that promised a gain, the best other state lies 0.1 meV per Cr lower. That is so slight that parallel spins are shown by convention. The gap depends on the order: in r²SCAN+U and on the same k-points, another state, with opposed spins and no net moment, has a gap that is 0.06 eV wider. In the rougher runs, an opposed order at +1.1 meV per Cr has a gap in r²SCAN+U that is 0.37 eV wider than parallel spins'. The list leaves out further states, from +1.1 up."]}}